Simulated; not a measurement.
{"formula": "SrBiO3", "space_group": "R-3", "property": "relaxed structure and formation energy", "method": {"name": "r²SCAN", "program": "dft", "known_error": "On oxides and halides in our tests, it missed measured formation enthalpies by 0.07 eV per atom and volumes by 1% on average. Its competing phases and elements may have used any of our builds. Put on one zero, their energies agreed within 0.13 meV per atom in nine of ten, but about one magnetic run in fifty ended in another state."}, "notes": ["A learned potential took the relaxation's first steps, and DFT finished it. No distortion of lower symmetry was looked for, except any that an order of spins or orbitals brings, so the crystal may be unstable against one.", "The values with spin–orbit coupling rest on a further run, with no atom moved. All the others leave it out. In our tests on four compounds of Pb, formation energies lay 0.12 eV per atom below measured enthalpies on average without the coupling, and 0.03 below with it.", "The hull is built from a list of measured and predicted phases of these elements, in the same method. Most of those were relaxed by a learned potential and then loosely by DFT, which in a few left the potential's cell as it was.", "Without spin–orbit coupling, which lowers free atoms of Tl, Pb, Bi and Po, the cohesive energy is too high.", "The formation energy is relative to fcc Sr (ferromagnetic in r²SCAN, unlike the real metal; the moments lower that metal by about 8 meV per Sr atom), rhombohedral Bi and O₂ molecules."], "caution": "Some of these results are doubtful; see the notes after them.", "values": {"formation_energy_eV_per_atom": -1.902, "energy_above_hull_meV_per_atom": 93, "cohesive_energy_eV_per_atom": 4.42, "band_gap_eV": 0.0, "states_at_fermi_level_per_eV_per_atom": 0.07, "unenhanced_sommerfeld_coefficient_mJ_per_K2_per_mol_of_atoms": 0.17, "density_g_per_cm3": 6.88, "volume_Å3_per_atom": 16.63, "magnetic_order": "none", "formation_energy_with_spin_orbit_eV_per_atom": -1.805, "band_gap_with_spin_orbit_eV": 0.0, "states_at_fermi_level_with_spin_orbit_per_eV_per_atom": 0.07, "dimensions_of_bonding": 3, "is_polar": false, "nearest_neighbours_Å": {"Bi–O": 2.25, "Sr–O": 2.48}, "neighbours": {"Sr": "6 O (3 at 2.48 and 3 at 2.63 Å) [SrO₆ octahedron, angles 69 to 107°]", "Bi": "6 O at 2.25 Å [BiO₆ octahedron, angles 77 to 104°]", "O": "2 Bi at 2.25 Å and 2 Sr at 2.48 and 2.63 Å"}, "shortest_distances_of_other_pairs_Å": {"Sr–Bi": 3.43, "Bi–Bi": 3.53, "Sr–Sr": 3.64}, "lowest_mixture_of_other_formulas": [{"formula": "Sr4Bi2O9", "space_group": "P2_1/c", "share_of_atoms": 0.375, "formation_energy_eV_per_atom": -2.206, "structure_is_by_analogy": true}, {"formula": "SrBi2O4", "space_group": "C2/m", "share_of_atoms": 0.35, "formation_energy_eV_per_atom": -1.855, "structure_is_from": "the Materials Project"}, {"formula": "Sr2Bi2O7", "space_group": "Imma", "share_of_atoms": 0.275, "formation_energy_eV_per_atom": -1.875, "structure_is_by_analogy": true}], "energy_above_that_mixture_meV_per_atom": 90}, "measured": ["Measured on SrBiO3 (P21/c): volume 15.38 Å³/atom (diffraction)."], "structure": {"cell": {"a": 6.039, "c": 15.796}, "sites": [["Sr", "6c", 0, 0, 0.1332], ["Bi", "6c", 0, 0, 0.35], ["O", "18f", 0.0301, 0.3002, 0.2584]], "relaxed_in": "r²SCAN", "before_relaxation": {"source": "a calculated one from the Open Quantum Materials Database", "space_group": "R-3", "cell": {"a": 6.044, "c": 15.819}, "sites": [["Sr", "6c", 0, 0, 0.1333], ["Bi", "6c", 0, 0, 0.35], ["O", "18f", 0.0293, 0.3014, 0.2574]]}}, "notes_on_the_results": {"notes": ["The states at the Fermi level are averaged over about 0.1 eV. Its bands overlap so little that this average may be what gives it most of them, so they and the Sommerfeld coefficient are only rough.", "Through its 6 O, Sr shares a face with 1 Bi, edges with 3 Sr, and corners with 9 Bi. Through its 6 O, Bi shares a face with 1 Sr, edges with 3 Bi, and corners with 9 Sr.", "The crystal lies 93 meV per atom above another structure of this formula, a measured one (COD 1008815) in space group P2_1/c. That structure has a formation energy of −1.995 eV per atom and 15.5 Å³ per atom, and is listed with 20 atoms in its primitive cell. On its own mesh of k-points, that structure's gap is 0.8 eV in r²SCAN (a full calculation, which looks between those k-points, may find it up to 1 eV narrower, or closed).", "No moments survive from a start with parallel spins.", "Any gap is under 0.05 eV, as the valence and conduction bands touch or nearly do. They are at most 0.01 eV apart.", "With spin–orbit coupling any gap is at most 0.01 eV.", "Its bands, in r²SCAN, touch or overlap only slightly, and that functional can close a real gap."]}, "run_times": {"relaxation_and_ground_state": ["The learned potential PET-MAD, first guess at the structure, which DFT may not use (10 atoms): 9 s on 4 vCPUs (AMD EPYC).", "r²SCAN single point, 5 runs (10 atoms): from 5 s (4×4×4 k-mesh, light settings) to 16 s (8×8×8 k-mesh) on 4 vCPUs (AMD EPYC), summing to 47 s.", "r²SCAN relaxation (10 atoms, 5×5×5 k-mesh, 6 steps): 9 s on 16 vCPUs (AMD EPYC).", "r²SCAN single point with band energies, 2 runs (10 atoms, 5×5×5 k-mesh): 7 s (bands at 147 k-points) and 13 s (bands at 848 k-points) on 16 vCPUs (AMD EPYC).", "r²SCAN single point with band energies, 2 runs (10 atoms, 5×5×5 k-mesh): 10 s (bands at 30 k-points) and 10 s (bands at 45 k-points) on 4 vCPUs (AMD EPYC).", "r²SCAN single point with density of states (10 atoms, 5×5×5 k-mesh, 10×10×10 k-mesh for the density of states): 8 s on 16 vCPUs (AMD EPYC).", "r²SCAN+SOC single point with density of states (10 atoms, 5×5×5 k-mesh, 10×10×10 k-mesh for the density of states): 58 s on 16 vCPUs (AMD EPYC).", "r²SCAN+SOC single point with band energies (10 atoms, 5×5×5 k-mesh, bands at 11 k-points): 8 s on 16 vCPUs (AMD EPYC).", "Together these used 33 vCPU-minutes."]}}